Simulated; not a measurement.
{"formula": "K2P3", "space_group": "Fmmm", "property": "Bader charges", "method": {"name": "r²SCAN+rVV10, with Bader's analysis of the density", "program": "our DFT code", "known_error": "In our tests on over 100 crystals, our DFT code's and VASP's mean charges of an element differed by 0.01 e in the median, and by about 0.3 e at most, in perchlorates, where our DFT code's match a calculation with all the electrons."}, "notes": ["A Bader charge is not an oxidation state: in a salt it's usually smaller, and in an alloy it also counts how the atoms share the space.", "Our own script averages the atoms' charges, and gives any maximum of the density on a bond between two like atoms of a non-metal or metalloid to those atoms."], "caution": "The crystal's structure or ground state is in some doubt; see the notes after the results.", "values": {"mean_charges_e": {"K": 0.79, "P": -0.53}, "mean_basin_volumes_Å3": {"K": 22.2, "P": 31.8}}, "structure": {"cell": {"a": 8.528, "b": 9.277, "c": 14.135}, "sites": [["K", "8f", 0.25, 0.25, 0.25], ["K", "8h", 0, 0.2275, 0], ["P", "8i", 0, 0, 0.3466], ["P", "16n", 0.2184, 0, 0.4238]], "relaxed_in": "r²SCAN+rVV10", "starting_structure": "a calculated one from the Materials Project"}, "ground_state": {"method": "r²SCAN+rVV10", "program": "our DFT code", "energy_above_hull_meV_per_atom": 0, "magnetic_order": "none"}, "notes_on_the_results": {"notes": ["The remaining notes are on the crystal's structure and ground state.", "At its size, the gap in r²SCAN+rVV10 is typically 20 to 40% too narrow, by our tests, and can be under half the real one."]}, "run_times": {"this_property": ["Our DFT code, r²SCAN+rVV10 single point with Bader charges (10 atoms, 147 k-points): 17 s on 4 vCPUs (AMD EPYC)."]}}